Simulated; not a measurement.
{"formula": "Ag3SnTe3", "space_group": "R-3", "property": "orbital make-up of the electronic states", "method": {"name": "r²SCAN+rVV10, with Löwdin's projections of the states", "program": "our DFT code", "known_error": "In our tests on 61 crystals, our DFT code and VASP agreed within 0.05 eV on a centre and 1 point on a share nine times in ten, but another choice of orbitals often changes a share by 10 to 60% of itself, and typically moves a centre by 0.1 eV, or by 0.3 for an early metal's d and 0.7 for a metal's p."}, "notes": ["Our DFT code projects the states on free atoms' orbitals, made orthogonal by Löwdin's method, and our own script averages over energy, so counts and shares are approximate.", "A shell's centre is the mean energy of the middle 80% of its filled states, over all its element's atoms, and its marks are the means around their 10% and 90% points. Its count includes its share of the bonds, so a formally empty shell has one too.", "Energies are from the Fermi level, and states are counted down to −12 eV, or −17 for Sn 5s, Sn 5p, Te 5s and Te 5p. A shell may have gaps between its marks, so its centre is a mean and needn't be a level. Weight in a distant band can pull a mark far out, and the centre too.", "Densities of states are of both spins, and are converged to about 5%, except beside narrow peaks and in dips. Those at the Fermi level are averaged over about 0.1 eV, so beside a steep edge they take in its tail.", "The rest of the states lies in shells that aren't named, such as most elements' outer s, or in no orbital, as between the atoms. Most metals' empty p shells aren't projected on, so their neighbours' counts and shares take in part of that weight.", "These states are calculated without spin–orbit coupling, which would split Sn 5p and Te 5p.", "The remaining notes are on the crystal's structure and ground state.", "r²SCAN+rVV10 puts Cu's and Ag's filled d levels too high, so such a compound's gap is typically 0.6 to 1.1 eV too narrow, and can close."], "values": {"filled_shells": {"Ag 4d": {"electrons_per_atom": 9.9, "centre_eV": -4.27, "lower_mark_eV": -5.1, "upper_mark_eV": -2.9}, "Sn 5s": {"electrons_per_atom": 1.7, "centre_eV": -6.41, "lower_mark_eV": -10.0, "upper_mark_eV": -1.4}, "Sn 5p": {"electrons_per_atom": 2.0, "centre_eV": null, "lower_mark_eV": null, "upper_mark_eV": -1.1}, "Te 5s": {"electrons_per_atom": 1.8, "centre_eV": -11.21, "lower_mark_eV": -12.0, "upper_mark_eV": -6.6}, "Te 5p": {"electrons_per_atom": 4.5, "centre_eV": -2.63, "lower_mark_eV": -5.6, "upper_mark_eV": -0.5}}, "states_at_the_fermi_level_per_eV_per_atom": 0.25, "mean_states_per_eV_per_atom_in_ranges_from_the_fermi_level": {"−1.5 to 0 eV": 0.63, "−0.3 to 0 eV": 0.49, "0 to 0.3 eV": 0.19, "0 to 1.5 eV": 0.095}, "shares_at_the_fermi_level_percent": {"Te 5p": 66, "Sn 5s": 12, "Ag 4d": 11, "Sn 5p": 3, "Te 5s": 1, "the rest": 7}, "states_at_the_fermi_level_per_eV_per_atom_of_its_element": {"Ag 4d": 0.063, "Sn 5s": 0.22, "Sn 5p": 0.045, "Te 5s": 0.004, "Te 5p": 0.39}}, "structure": {"cell": {"a": 7.584, "c": 22.692}, "sites": [["Ag", "18f", 0.0074, 0.3622, 0.3652], ["Sn", "6c", 0, 0, 0.167], ["Te", "18f", 0.0015, 0.6811, 0.4265]], "relaxed_in": "r²SCAN+rVV10", "starting_structure": "a calculated one from the Alexandria database"}, "ground_state": {"method": "r²SCAN+rVV10", "program": "our DFT code", "energy_above_hull_meV_per_atom": 45, "magnetic_order": "none"}, "notes_on_the_results": {"notes": ["Part of Sn 5p lies far down, among the s bands, which pull its lower mark down to −11.4 eV, and can pull its centre too, which comes out at −4.20 eV, so neither is given as a value.", "Within 1.5 eV of the Fermi level the density of states, per eV and atom and averaged over about 0.1 eV, is highest (0.88) at −1.45 eV. It stays above half of that from −2.98 to −0.08 eV, which reaches beyond those 1.5 eV. Unaveraged, it is under 0.002, as in a gap or a very light band, from about +0.72 to +1.57 eV."]}, "run_times": {"this_property": ["Our DFT code, r²SCAN+rVV10 single point with density of states (14 atoms, 6×6×6 k-mesh, 11×11×11 k-mesh for the density of states): 2.1 min on 16 vCPUs (Intel Xeon)."]}}